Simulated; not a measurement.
{"formula": "Tl2MnSnI6", "space_group": "R3", "property": "refractive index and optical absorption", "method": {"name": "r²SCAN+U+rVV10 by independent particles, moved to HSE06's gap, without excitons, local fields, phonons or spin–orbit coupling", "program": "dft", "known_error": "We have no test on magnets, and in our tests on 54 other crystals with direct gaps over 1.2 eV, it missed the refractive index measured below the gap by 3% on average."}, "notes": ["In a magnet one shift for all transitions is crude, and those within an ion's own shell, which colour many such crystals, are missing. If p, d or f levels of Tl and I form a band edge, spin–orbit coupling mixes them, which can brighten a weak or forbidden transition, though not one that parity forbids.", "Spin–orbit coupling, which is left out, narrows the band gap by an estimated 0.13 eV, and may move the onsets by as much.", "The onsets share the error of HSE06's gap. In our tests on 44 magnetic insulators of 3d metals, HSE06 missed the measured gap, mostly an edge of absorption, by 0.7 eV on average, and was usually too wide.", "The remaining notes are on the crystal's structure and ground state.", "In our tests on five chlorides and bromides, the gap in r²SCAN with a U was up to 1.5 eV too narrow.", "With spin–orbit coupling a gap in r²SCAN+U+rVV10 is usually too narrow, so it needn't be nearer the real one than the gap without.", "r²SCAN+U+rVV10 can choose the wrong magnetic order, or give one to a crystal that really has none."], "caution": "Some of these results are doubtful; see the notes after them.", "structure": {"cell": {"a": 8.275, "c": 20.242}, "sites": [["Tl", "3a", 0, 0, 0], ["Tl", "3a", 0, 0, 0.4951], ["Mn", "3a", 0, 0, 0.7118], ["Sn", "3a", 0, 0, 0.2128], ["I", "9b", 0.0119, 0.415, 0.4561], ["I", "9b", 0.0841, 0.7299, 0.2934]], "relaxed_in": "r²SCAN+U+rVV10 (U = 1.7 eV on Mn)", "starting_structure": "a calculated one from the Alexandria database"}, "values": {"refractive_index_at_long_wavelengths": 2.42, "electronic_permittivity": 5.84, "refractive_index_at_589_nm": 2.65, "refractive_index_at_589_nm_by_polarisation": {"across c": 2.68, "along c": 2.6}, "birefringence_at_long_wavelengths": 0.064, "birefringence_at_589_nm": 0.078, "abbe_number": null, "onset_of_direct_absorption_at_1_per_μm_eV": 2.77, "onset_above_band_gap_eV": 0.21, "onset_of_direct_absorption_at_10_per_μm_eV": 2.92, "direct_absorption_at_589_nm_per_μm": 0, "efficiency_of_an_ideal_solar_cell_0.5_μm_thick_by_direct_absorption_percent": 7.5}, "ground_state": {"method": "r²SCAN+U+rVV10", "program": "dft", "energy_above_hull_meV_per_atom": 61, "magnetic_order": "antiferromagnetic"}, "notes_on_the_results": {"notes": ["Every transition is moved up by 0.38 eV, which makes the least direct gap 2.62 eV, as in HSE06. The band gap in HSE06 is 2.55 eV, and without phonons nothing is absorbed between the two.", "The transition across r²SCAN+U+rVV10's least direct gap is forbidden or nearly so: its Kane energy 2|p|²/m is under 0.01 eV. The first transition at that point whose mean Kane energy is 1 eV or more lies 0.28 eV higher.", "The polarisations' onsets lie close together: their spread, from where one reaches 1 per μm to where all do, is 0.06 eV.", "Up to 10 eV, the mean ε₂, smoothed by 0.1 eV, has peaks of 5.6 at 3.4 eV, 8.8 at 5.3 eV and 4.5 at 8.3 eV.", "The mean index rises by 0.2608 from 656 to 486 nm, for an Abbe number of 6.3, which doesn't count, since the crystal absorbs at or near those wavelengths.", "Sunlight (AM1.5G) offers 5.6 mA/cm² above the band gap of 2.55 eV, of which a film 500 nm thick on a mirror, with no reflection at its front, absorbs 3.6 by direct transitions. With only the radiative loss of a perfect absorber with that gap, a film's efficiency would be 7.5%.", "The order of its spins splits polarisations that the given structure makes alike, so the spread of the onsets is unsure, and the birefringence may owe something to that order.", "The remaining notes are on the crystal's structure and ground state.", "The ground state's band edges weren't searched for again with spin–orbit coupling, so its gap with that may be too wide."]}, "run_times": {"this_property": ["HSE06 single point with band energies (20 atoms, 12 k-points, bands at 9 k-points, spin-polarised): 4.1 min on 32 vCPUs (Intel Xeon).", "PBEsol+U single point (20 atoms, 4 k-points, spin-polarised): 9 s on 4 vCPUs (Intel Xeon).", "HSE06 single point (20 atoms, 12 k-points, spin-polarised): 47 s on 32 vCPUs (Intel Xeon).", "r²SCAN+U+rVV10 single point with independent-particle optics (20 atoms, 64 k-points, 300 bands, k·p interpolation between the k-points, spin-polarised): 5.2 min on 16 vCPUs (Intel Xeon).", "r²SCAN+U+rVV10 single point with independent-particle optics (20 atoms, 64 k-points, 1 k-point for the optics, 54 empty bands, spin-polarised): 3.5 min on 16 vCPUs (Intel Xeon).", "Together these used 4.9 vCPU-hours."]}}